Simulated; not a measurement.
{"formula": "TiPd3Al2", "space_group": "P4/mmm", "property": "electric field gradients and quadrupole couplings", "method": {"name": "r²SCAN", "program": "our DFT code", "known_error": "In our tests on 74 crystals, none a known magnet or with a U, 83 quadrupole couplings lay typically 10% from the measured ones, but small ones can be far off, and in four salts with nearly degenerate d orbitals Fe's Mössbauer splittings were mostly 1.6 to 3 times too large."}, "notes": ["The gradients are for atoms at rest. Vzz is the tensor's principal value of largest size. A coupling is the size of eQVzz/h, for the isotope's tabulated quadrupole moment Q (Stone, IAEA, INDC(NDS)-0833, 2021). A site's number counts its element's sites in the structure's order.", "The remaining notes are on the crystal's structure and ground state.", "r²SCAN can give a metal moments that are too large, or that the real one lacks, and can choose the wrong order."], "caution": "Some of these results are doubtful; see the notes after them.", "values": {"sites": {"Ti": {"Vzz_1e21_V_per_m2": 0.96, "asymmetry": 0.0, "isotope": "49Ti", "quadrupole_coupling_size_MHz": 5.74, "highest_NQR_line_MHz": 1.23}, "Pd1": {"Vzz_1e21_V_per_m2": null}, "Pd2": {"Vzz_1e21_V_per_m2": 0.64, "asymmetry": 0.0, "isotope": "105Pd", "quadrupole_coupling_size_MHz": 10.2, "highest_NQR_line_MHz": 3.05}, "Al": {"Vzz_1e21_V_per_m2": 0.13, "asymmetry": 0.0, "Vzz_axis": "along c", "isotope": "27Al", "quadrupole_coupling_size_MHz": 0.462, "highest_NQR_line_MHz": 0.139}}}, "structure": {"cell": {"a": 2.978, "c": 9.934}, "sites": [["Ti", "1a", 0, 0, 0], ["Pd", "1d", 0.5, 0.5, 0.5], ["Pd", "2h", 0.5, 0.5, 0.1886], ["Al", "2g", 0, 0, 0.3399]], "relaxed_in": "r²SCAN", "starting_structure": "a calculated one from the Alexandria database"}, "ground_state": {"method": "r²SCAN", "program": "our DFT code", "energy_above_hull_meV_per_atom": 31, "magnetic_order": "antiferromagnetic", "kind_of_order_is_decided_in_this_method": false}, "notes_on_the_results": {"notes": ["In 10²¹ V/m², Vzz comes out as +0.4 (asymmetry 0.00) at Pd1. That isn't given as a value, since it changes much with the k-points.", "At Al, a coarser mesh of k-points changes the gradient by 14%.", "By Löwdin's projections, Al's p orbital along the axis of Vzz holds 0.82 electrons, and the two across it 0.77 each on average. These counts move charge from anions to cations, so they compare only between sites with like neighbours, and to about 0.03 electron. In our tests an imbalance of under 0.2 electron followed the gradient poorly.", "The gradient at Pd2 is what is left of large parts that cancel. In our repeats of gradients over 0.3 × 10²¹ V/m² that passed our other checks, our DFT code's and VASP's sizes differed by over a quarter at 3 of 36 sites of Pd and 12 of 55 of Pt.", "At Ti and Pd2, a coarser mesh of k-points may change the gradient by up to a quarter, or by 0.04 × 10²¹ V/m² where it is small.", "The gradients are those of the magnetic state, whose order, uneven filling of the orbitals or slight distortion can give a site a gradient or an asymmetry that the structure's symmetry forbids. Where it makes a site's atoms differ, the largest is given. Vzz runs from +0.095 to +0.130 at Al, from +0.25 to +0.40 at Pd1 and from +0.45 to +0.64 at Pd2. An NQR line leaves out the hyperfine field of that order, which would split it.", "The remaining notes are on the crystal's structure and ground state.", "The magnetic order is undecided, since the lowest states are too close to rank with confidence."]}, "run_times": {"this_property": ["Our DFT code, r²SCAN single point with electric field gradients, 2 runs (24 atoms, spin-polarised): 29 s (288 k-points) and 59 s (512 k-points) on 16 vCPUs (AMD EPYC).", "Our DFT code, r²SCAN single point (24 atoms, 288 k-points, spin-polarised): 51 s on 16 vCPUs (AMD EPYC).", "Together these used 37 vCPU-minutes."]}}